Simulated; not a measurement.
{"formula": "Zr2FeRh", "space_group": "P4/mmm", "property": "relaxed structure and formation energy", "method": {"name": "r²SCAN", "program": "dft", "known_error": "On magnetic metals in our tests, it missed measured formation enthalpies by 0.08 eV per atom and volumes by 2% on average. Its competing phases and elements may have used any of our builds. Put on one zero, their energies agreed within 0.13 meV per atom in nine of ten, but about one magnetic run in fifty ended in another state."}, "notes": ["A learned potential took the relaxation's first steps, and DFT finished it. No distortion of lower symmetry was looked for, except any that an order of spins or orbitals brings, so the crystal may be unstable against one.", "The hull is built from a list of measured and predicted phases of these elements, in the same method. Most of those were relaxed by a learned potential and then loosely by DFT, which in a few left the potential's cell as it was.", "In our tests the cohesive energies of 22 transition metals missed by 0.4 eV per atom on average, and a compound carries its elements' errors in proportion.", "The states at the Fermi level are averaged over about 0.1 eV.", "The formation energy is relative to ω-Zr (lower in r²SCAN than its usual form), ferromagnetic bcc Fe and fcc Rh.", "r²SCAN puts the magnetic metals Cr, Fe and Co too low in energy beside many of their compounds, so one that has been made can seem unstable, most of all where that element is among its competing phases. In our tests, the formation energies of CoSb, Co₂P, Zr₂Co, HfCo₂, FeGe, FeSi and Cr₃Si lay about 0.1 to 0.2 eV per atom above measured ones, but those of Pt's alloys with Cr or Fe (CrPt₃, FePt, FePt₃ and Fe₃Pt) lay about as far below.", "r²SCAN can give a metal moments that are too large, or that the real one lacks, and can choose the wrong order."], "structure": {"cell": {"a": 3.236, "c": 6.501}, "sites": [["Zr", "2g", 0, 0, 0.2412], ["Fe", "1c", 0.5, 0.5, 0], ["Rh", "1d", 0.5, 0.5, 0.5]], "relaxed_in": "r²SCAN", "before_relaxation": {"source": "a guess, made by putting other elements into a known structure and scaling its cell", "space_group": "P4/mmm", "cell": {"a": 3.241, "c": 6.453}, "sites": [["Zr", "2g", 0, 0, 0.2408], ["Fe", "1c", 0.5, 0.5, 0], ["Rh", "1d", 0.5, 0.5, 0.5]]}}, "values": {"formation_energy_eV_per_atom": -0.469, "energy_above_hull_meV_per_atom": 45, "cohesive_energy_eV_per_atom": 5.84, "band_gap_eV": 0.0, "states_at_fermi_level_per_eV_per_atom": 0.56, "unenhanced_sommerfeld_coefficient_mJ_per_K2_per_mol_of_atoms": 1.33, "density_g_per_cm3": 8.32, "volume_Å3_per_atom": 17.02, "magnetic_order": "ferromagnetic", "kind_of_order_is_decided_in_this_method": true, "net_moment_μB_per_formula_unit": 0.85, "dimensions_of_bonding": 3, "is_polar": false, "nearest_neighbours_Å": {"Zr–Fe": 2.77, "Zr–Rh": 2.84}, "neighbours": {"Zr": "4 Fe at 2.77 Å, 4 Rh at 2.84 Å and 6 Zr (1 at 3.14, 4 at 3.24 and 1 at 3.37 Å)", "Fe": "8 Zr at 2.77 Å, 4 Fe at 3.24 Å and 2 Rh at 3.25 Å", "Rh": "8 Zr at 2.84 Å, 4 Rh at 3.24 Å and 2 Fe at 3.25 Å"}, "lowest_mixture_of_other_formulas": [{"formula": "ZrFe2", "space_group": "Fd-3m", "share_of_atoms": 0.375, "formation_energy_eV_per_atom": -0.199, "structure_is_from": "the Materials Project"}, {"formula": "Zr2Rh", "space_group": "I4/mmm", "share_of_atoms": 0.375, "formation_energy_eV_per_atom": -0.591, "structure_is_by_analogy": true}, {"formula": "ZrRh", "space_group": "Pnma", "share_of_atoms": 0.25, "formation_energy_eV_per_atom": -0.871, "structure_is_from": "the Materials Project"}], "energy_above_that_mixture_meV_per_atom": 45}, "notes_on_the_results": {"notes": ["The Zr₂Rh in the mixture lies 7 meV per atom below a measured form, which is in space group I4/mcm (COD 1524522).", "Another structure of this formula, one built by analogy with a form of Hf₂FeRh, in space group Fm-3m, lies 29 meV per atom above the crystal."]}, "run_times": {"relaxation_and_ground_state": ["The learned potential PET-OMat, first guess at the structure, which DFT may not use (4 atoms): 9 s on 4 vCPUs (AMD EPYC).", "r²SCAN single point, 14 runs: from 6 s (4 atoms, 486 k-points, light settings) to 38 s (16 atoms, 128 k-points, spin-polarised, light settings) on 4 vCPUs (AMD EPYC), summing to 4.1 min.", "r²SCAN single point, 2 runs (16 atoms, spin-polarised): 14 s (128 k-points, light settings) and 52 s (900 k-points) on 16 vCPUs (AMD EPYC).", "r²SCAN relaxation (4 atoms, 512 k-points, spin-polarised, 5 steps): 20 s on 4 vCPUs (AMD EPYC).", "r²SCAN relaxation, 5 runs (spin-polarised): from 11 s (8 atoms, 256 k-points, 5 steps) to 21 s (16 atoms, 128 k-points, 4 steps) on 16 vCPUs (AMD EPYC), summing to 85 s.", "r²SCAN single point, 2 runs (4 atoms, spin-polarised, light settings): 15 s (432 k-points) and 15 s (512 k-points) on 4 vCPUs (AMD EPYC).", "r²SCAN single point with band energies (4 atoms, 3,600 k-points, bands at 269 k-points, spin-polarised): 13 s on 16 vCPUs (AMD EPYC).", "Together these used 64 vCPU-minutes."]}}